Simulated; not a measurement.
{"series": "SiH2Cl2* → SiH2Cl* + Cl* on PtSi(011)", "what_changes": "the layer that covers the face", "about": "These values are gathered from the members' own records, and the series may have further members that aren't given here. A pair of members is compared in the methods that have both. The methods disagree on it if two put it in opposite orders, each by more than any stated margin, and it's otherwise too close to tell if one is within that margin. Signs are counted likewise. A percentage is null where the mean size is within the margin. Agreement between methods doesn't show that they're right.", "quantities": [{"quantity": "the top above the free molecule, in eV", "methods_and_checks": ["Plane-wave PAW DFT. rev-vdW-DF2 made the structures and vibrations, from starts that learned potentials proposed, and r²SCAN+rVV10, optB88-vdW and RPBE are single points on those structures. optB88-vdW is close kin to rev-vdW-DF2, so their agreement shows little. RPBE has no dispersion, so it binds large fragments too weakly, to the slab and to each other. A star marks what is adsorbed. Energies are electronic, with no zero-point energy unless they say so. PET-MAD ran with D3 dispersion. A covered cell keeps its whole layer, and no barrier to getting through that is counted. Against 15 barriers of small molecules on Ru, Rh, Ir and NiAl, derived from measurements (three are those of functionals that match molecular beams, one of them RPBE), the mean absolute error was 0.41 eV (46% of the mean size) in rev-vdW-DF2, 0.50 (55%) in r²SCAN+rVV10, 0.35 (39%) in optB88-vdW and 0.16 (18%) in RPBE. On average rev-vdW-DF2 put the 7 from the gas 0.56 eV (77%) too low, the 5 splittings on the surface 0.29 eV (31%) too low and the 3 recombinations 0.28 eV (22%) too high. In rev-vdW-DF2, 29 differences between them of over 0.2 eV (0.87 on average) were 58% off, and 86% had the right sign. So rev-vdW-DF2 missed our pass mark (0.2 eV and 25%, with differences under 50% off and 85% right in sign). RPBE met it. Trends between faces are barely tested. No measured case had a halogen, a precursor or a large ligand, or was on Mo or a silicide. That check is of clean faces. Among spectators only two values were checked, water's binding among O on Ru and CO's barrier to burning among O on Rh (with 0.44 of a layer, against the measured 0.5), and the mean absolute error was 0.18 eV (20% of the mean size) in rev-vdW-DF2, 0.33 (37%) in r²SCAN+rVV10, 0.18 (21%) in optB88-vdW and 0.27 (30%) in RPBE. These are too few for a pass."], "members": [{"member": "none", "rev-vdW-DF2": 0.07, "r²SCAN+rVV10": 0.01, "optB88-vdW": 0.06, "RPBE": 0.89}, {"member": "CH2CHCH2*, 6 in the cell, or 3.8 a nm²", "note": "Its own record lists doubts. ", "rev-vdW-DF2": 0.71, "r²SCAN+rVV10": 0.85, "optB88-vdW": 0.52, "RPBE": 1.79}, {"member": "CH3*, 6 in the cell, or 3.8 a nm²", "rev-vdW-DF2": -0.03, "r²SCAN+rVV10": -0.04, "optB88-vdW": -0.07, "RPBE": 0.98}, {"member": "PF3*, 7 in the cell, or 4.4 a nm²", "note": "Its own record lists doubts. ", "optB88-vdW": 0.26, "RPBE": 1.71}, {"member": "F*, 8 in the cell, or 5.1 a nm²", "note": "Its own record lists doubts.", "rev-vdW-DF2": 1.43, "r²SCAN+rVV10": 1.38, "optB88-vdW": 1.37, "RPBE": 2.74}, {"member": "Cl*, 10 in the cell, or 6.3 a nm²", "note": "Its own record lists doubts. ", "rev-vdW-DF2": 1.92, "r²SCAN+rVV10": 2.07, "optB88-vdW": 1.92, "RPBE": 3.51}, {"member": "Si*, 25 in the cell, or 15.8 a nm²", "note": "Its own record lists doubts.", "rev-vdW-DF2": 0.12, "r²SCAN+rVV10": 0.17, "optB88-vdW": 0.05, "RPBE": 0.93}]}]}